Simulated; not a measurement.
{"material": "Ru(0001) on RuB₂(210) (ruthenium diboride structure)", "family": "metal films on ceramics with which they would react", "design": {"metal": "Ru(0001)", "substrate": "RuB2(210)"}, "interface": "Ru(0001) on RuB₂(210) (ruthenium diboride structure)", "metal_structure": "hcp", "model": "A clean film on a clean face, at 0 K. It is strained to a common cell with at least six of its atoms to a layer, and never to a smaller one or a multiple of that, even where the two lattices match, so it usually meets the face at many different sites. The work of adhesion is the work to part them, or twice the metal's surface energy if that is less. The contact angle follows from it by the Young–Dupré equation.", "method": "r²SCAN+rVV10 with PAW at 450 eV, in the DFT code. The learned potential PET-MAD searched for the face's reconstruction and the film's placing, and DFT relaxed the lowest that it found, with the ceramic's lower half held and the film's outer layers rigid. There is no dipole correction. Each material's crystal and surface energy, and an insulator's band edges, were calculated once beforehand, and aren't among this design's timed runs.", "check_against_measurements": {"summary": "This method failed its check. On 45 pairs that would react, changes in the work of adhesion were 1.3 J/m² from those of liquid drops, mostly read at second hand, where 0.45 was allowed and predicting none gives 0.94. Under half of the large changes had the right sign. The drops' works were divided by 0.78, for temperature. A real drop lies on the products of its reaction, while this film lies on the unreacted crystal. The angle was not scored, and the height and any barrier are unchecked.", "properties": {}}, "work_of_adhesion_J_per_m2": 4.31, "work_to_part_J_per_m2": 4.31, "work_to_part_before_sides_relax_J_per_m2": 5.72, "work_to_part_by_PET_MAD_J_per_m2": 3.57, "given_back_as_sides_relax_J_per_m2": {"film": 0.44, "ceramic": 0.97}, "contact_angle_degrees": 71, "metal_surface_energy_J_per_m2": 3.24, "ceramic_surface_energy_mean_of_both_faces_J_per_m2": 2.87, "first_layer_above_highest_ceramic_atom_angstrom": 1.42, "first_layer_to_nearest_ceramic_atom": {"Ru–B": {"least_angstrom": 2.06, "mean_angstrom": 2.25, "film_atoms": 12, "film_atoms_near_the_least": 9, "near_means_within_angstrom": 0.35}, "Ru–Ru": {"least_angstrom": 2.37, "mean_angstrom": 2.83, "film_atoms": 12, "film_atoms_near_the_least": 4, "near_means_within_angstrom": 0.35}}, "in_the_top_angstrom_of_a_cell_of_the_bare_face": "4 B and 2 Ru", "area_angstrom2": 78.3, "film_principal_strains": [0.0388, -0.0021], "angle_as_laid_between_film_shortest_in_plane_bond_and_face_shortest_repeat_degrees": 0.0, "k_mesh": [3, 3, 1], "crystals": ["RuB₂ is indexed in Pmmn, with a = 2.862 Å, b = 4.634 Å, c = 4.035 Å, as DFT relaxed it. It started from the Crystallography Open Database's entry 1510818, which PET-MAD relaxed first."], "structure_relaxed_by_PET_MAD": {"cell_angstrom": [[0.0, 8.07, 0.0], [-9.7, 0.0, 0.0], [0.0, 0.0, 26.637]], "elements": ["B", "B", "Ru", "Ru", "B", "B", "B", "B", "Ru", "Ru", "B", "B", "B", "B", "Ru", "Ru", "B", "B", "B", "B", "Ru", "Ru", "B", "B", "B", "B", "Ru", "Ru", "B", "B", "B", "B", "Ru", "Ru", "B", "B", "B", "B", "Ru", "Ru", "B", "B", "B", "B", "Ru", "Ru", "B", "B", "B", "B", "Ru", "Ru", "B", "B", "B", "B", "Ru", "Ru", "B", "B", "B", "B", "Ru", "Ru", "B", "B", "B", "B", "Ru", "Ru", "B", "B", "Ru", "Ru", "Ru", "Ru", "Ru", "Ru", "Ru", "Ru", "Ru", "Ru", "Ru", "Ru", "Ru", "Ru", "Ru", "Ru", "Ru", "Ru", "Ru", "Ru", "Ru", "Ru", "Ru", "Ru", "Ru", "Ru", "Ru", "Ru", "Ru", "Ru", "Ru", "Ru", "Ru", "Ru", "Ru", "Ru", "Ru", "Ru", "Ru", "Ru", "Ru", "Ru", "Ru", "Ru", "Ru", "Ru", "Ru", "Ru"], "positions_angstrom": [[-7.988, 1.5, 5.5], [-7.988, 5.534, 5.5], [-8.776, 3.485, 5.869], [-8.776, 7.52, 5.869], [-9.63, 1.512, 5.984], [-9.63, 5.547, 5.984], [-5.334, 2.608, 6.213], [-5.334, 6.643, 6.213], [-6.236, 0.641, 6.396], [-6.236, 4.676, 6.396], [-7.038, 2.615, 6.495], [-7.038, 6.65, 6.495], [-2.745, 1.476, 6.889], [-2.745, 5.511, 6.889], [-3.625, 3.441, 7.104], [-3.625, 7.476, 7.104], [-4.446, 1.464, 7.191], [-4.446, 5.499, 7.191], [-0.1, 2.601, 7.428], [-0.1, 6.636, 7.428], [-1.004, 0.619, 7.597], [-1.004, 4.654, 7.597], [-1.827, 2.602, 7.948], [-1.827, 6.637, 7.948], [-7.137, 1.472, 8.132], [-7.137, 5.507, 8.132], [-7.993, 3.432, 8.489], [-7.993, 7.467, 8.489], [-8.879, 1.478, 8.654], [-8.879, 5.513, 8.654], [-4.507, 2.572, 8.816], [-4.507, 6.607, 8.816], [-5.375, 0.616, 9.084], [-5.375, 4.651, 9.084], [-6.242, 2.572, 9.351], [-6.242, 6.607, 9.351], [-1.871, 1.463, 9.499], [-1.871, 5.498, 9.499], [-2.746, 3.413, 9.835], [-2.774, 7.448, 9.802], [-3.628, 1.455, 10.121], [-3.637, 5.497, 10.118], [-8.893, 2.554, 10.198], [-8.901, 6.613, 10.212], [-0.133, 0.609, 10.312], [-0.124, 4.64, 10.338], [-0.951, 2.559, 10.696], [-0.974, 6.606, 10.687], [-6.192, 1.46, 10.94], [-6.2, 5.472, 10.891], [-7.068, 3.413, 11.156], [-7.004, 7.461, 11.152], [-7.964, 1.446, 11.382], [-7.946, 5.525, 11.327], [-3.64, 2.535, 11.686], [-3.705, 6.55, 11.724], [-4.488, 0.574, 11.974], [-4.515, 4.551, 11.875], [-5.411, 2.53, 12.333], [-5.468, 6.499, 12.453], [-0.99, 1.45, 12.234], [-1.065, 5.492, 12.198], [-1.784, 3.441, 12.458], [-1.916, 7.482, 12.383], [-2.677, 1.488, 12.904], [-2.776, 5.439, 12.956], [-7.781, 2.456, 13.047], [-7.266, 6.394, 13.012], [-8.992, 0.38, 12.831], [-8.922, 4.66, 12.857], [0.146, 2.489, 13.356], [-0.264, 6.541, 13.369], [-5.974, 7.847, 14.707], [-8.355, 9.244, 15.019], [-1.136, 7.872, 14.89], [-3.611, 9.165, 14.756], [-6.04, 10.512, 14.422], [-8.355, 11.76, 15.024], [-1.289, 10.493, 14.866], [-3.598, 11.888, 14.652], [-5.972, 13.313, 14.329], [-8.403, 6.5, 14.767], [-1.219, 13.156, 14.694], [-3.523, 6.527, 14.712], [-4.46, 7.817, 16.884], [-6.712, 9.179, 16.887], [-9.235, 7.804, 16.944], [-2.025, 9.154, 16.928], [-4.414, 10.536, 16.81], [-6.688, 11.864, 16.853], [-9.355, 10.506, 16.983], [-2.008, 11.872, 16.89], [-4.425, 13.207, 16.782], [-6.798, 6.464, 16.832], [-9.279, 13.214, 16.925], [-1.966, 6.46, 16.857], [-6.008, 7.822, 19.009], [-8.433, 9.166, 19.009], [-1.158, 7.822, 19.009], [-3.583, 9.166, 19.009], [-6.008, 10.511, 19.009], [-8.433, 11.856, 19.009], [-1.158, 10.511, 19.009], [-3.583, 11.856, 19.009], [-6.008, 13.201, 19.009], [-8.433, 6.477, 19.009], [-1.158, 13.201, 19.009], [-3.583, 6.477, 19.009], [-4.391, 7.822, 21.137], [-6.816, 9.166, 21.137], [-9.241, 7.822, 21.137], [-1.966, 9.166, 21.137], [-4.391, 10.512, 21.137], [-6.816, 11.856, 21.137], [-9.241, 10.512, 21.137], [-1.966, 11.856, 21.137], [-4.391, 13.201, 21.137], [-6.816, 6.477, 21.137], [-9.241, 13.201, 21.137], [-1.966, 6.477, 21.137]]}, "structure_relaxed_by_DFT": {"cell_angstrom": [[0.0, 8.07, 0.0], [-9.7, 0.0, 0.0], [0.0, 0.0, 26.637]], "elements": ["B", "B", "Ru", "Ru", "B", "B", "B", "B", "Ru", "Ru", "B", "B", "B", "B", "Ru", "Ru", "B", "B", "B", "B", "Ru", "Ru", "B", "B", "B", "B", "Ru", "Ru", "B", "B", "B", "B", "Ru", "Ru", "B", "B", "B", "B", "Ru", "Ru", "B", "B", "B", "B", "Ru", "Ru", "B", "B", "B", "B", "Ru", "Ru", "B", "B", "B", "B", "Ru", "Ru", "B", "B", "B", "B", "Ru", "Ru", "B", "B", "B", "B", "Ru", "Ru", "B", "B", "Ru", "Ru", "Ru", "Ru", "Ru", "Ru", "Ru", "Ru", "Ru", "Ru", "Ru", "Ru", "Ru", "Ru", "Ru", "Ru", "Ru", "Ru", "Ru", "Ru", "Ru", "Ru", "Ru", "Ru", "Ru", "Ru", "Ru", "Ru", "Ru", "Ru", "Ru", "Ru", "Ru", "Ru", "Ru", "Ru", "Ru", "Ru", "Ru", "Ru", "Ru", "Ru", "Ru", "Ru", "Ru", "Ru", "Ru", "Ru"], "positions_angstrom": [[-7.988, 1.5, 5.5], [-7.988, 5.534, 5.5], [-8.776, 3.485, 5.869], [-8.776, 7.52, 5.869], [-9.63, 1.512, 5.984], [-9.63, 5.547, 5.984], [-5.334, 2.608, 6.213], [-5.334, 6.643, 6.213], [-6.236, 0.641, 6.396], [-6.236, 4.676, 6.396], [-7.038, 2.615, 6.495], [-7.038, 6.65, 6.495], [-2.745, 1.476, 6.889], [-2.745, 5.511, 6.889], [-3.625, 3.441, 7.104], [-3.625, 7.476, 7.104], [-4.446, 1.464, 7.191], [-4.446, 5.499, 7.191], [-0.1, 2.601, 7.428], [-0.1, 6.636, 7.428], [-1.004, 0.619, 7.597], [-1.004, 4.654, 7.597], [-1.827, 2.602, 7.948], [-1.827, 6.637, 7.948], [-7.137, 1.472, 8.132], [-7.137, 5.507, 8.132], [-7.993, 3.432, 8.489], [-7.993, 7.467, 8.489], [-8.879, 1.478, 8.654], [-8.879, 5.513, 8.654], [-4.507, 2.572, 8.816], [-4.507, 6.607, 8.816], [-5.375, 0.616, 9.084], [-5.375, 4.651, 9.084], [-6.242, 2.572, 9.351], [-6.242, 6.607, 9.351], [-1.871, 1.463, 9.499], [-1.871, 5.498, 9.499], [-2.743, 3.424, 9.819], [-2.768, 7.455, 9.801], [-3.624, 1.467, 10.112], [-3.63, 5.504, 10.115], [-8.894, 2.56, 10.199], [-8.903, 6.616, 10.21], [-0.129, 0.615, 10.321], [-0.123, 4.65, 10.336], [-0.944, 2.566, 10.682], [-0.971, 6.614, 10.679], [-6.194, 1.476, 10.927], [-6.19, 5.484, 10.904], [-7.072, 3.444, 11.143], [-7.011, 7.474, 11.165], [-7.964, 1.461, 11.384], [-7.947, 5.542, 11.343], [-3.658, 2.559, 11.685], [-3.716, 6.569, 11.754], [-4.465, 0.587, 11.934], [-4.498, 4.562, 11.869], [-5.457, 2.523, 12.371], [-5.453, 6.511, 12.456], [-0.985, 1.463, 12.226], [-1.056, 5.509, 12.193], [-1.763, 3.467, 12.452], [-1.906, 7.509, 12.402], [-2.677, 1.537, 12.886], [-2.773, 5.447, 12.946], [-7.647, 2.475, 13.048], [-7.191, 6.408, 13.062], [-8.982, 0.408, 12.847], [-8.942, 4.631, 12.848], [0.206, 2.502, 13.31], [-0.188, 6.543, 13.301], [-5.883, 7.817, 14.677], [-8.256, 9.234, 14.976], [-1.112, 7.817, 14.879], [-3.562, 9.125, 14.712], [-5.974, 10.5, 14.491], [-8.277, 11.742, 14.955], [-1.224, 10.473, 14.828], [-3.517, 11.871, 14.63], [-5.928, 13.271, 14.415], [-8.363, 6.495, 14.749], [-1.183, 13.166, 14.701], [-3.436, 6.516, 14.725], [-4.385, 7.795, 16.868], [-6.654, 9.149, 16.862], [-9.169, 7.8, 16.909], [-1.951, 9.136, 16.898], [-4.342, 10.514, 16.817], [-6.654, 11.861, 16.837], [-9.245, 10.493, 16.934], [-1.945, 11.853, 16.864], [-4.351, 13.174, 16.781], [-6.739, 6.448, 16.805], [-9.198, 13.186, 16.887], [-1.911, 6.452, 16.861], [-5.943, 7.807, 18.95], [-8.368, 9.152, 18.95], [-1.093, 7.807, 18.95], [-3.518, 9.152, 18.95], [-5.943, 10.497, 18.95], [-8.368, 11.842, 18.95], [-1.093, 10.497, 18.95], [-3.518, 11.842, 18.95], [-5.943, 13.187, 18.95], [-8.368, 6.462, 18.95], [-1.093, 13.187, 18.95], [-3.518, 6.462, 18.95], [-4.326, 7.807, 21.077], [-6.751, 9.152, 21.077], [-9.176, 7.807, 21.077], [-1.901, 9.152, 21.077], [-4.326, 10.497, 21.077], [-6.751, 11.842, 21.077], [-9.176, 10.497, 21.077], [-1.901, 11.842, 21.077], [-4.326, 13.187, 21.077], [-6.751, 6.462, 21.077], [-9.176, 13.187, 21.077], [-1.901, 6.462, 21.077]]}, "notes_on_the_results": {"warnings": ["By PET-MAD's energies of known phases, these two would react, by 0.07 eV an atom. This is their contact before any new phase has grown."]}, "run_times": ["search of a film's placings with PET-MAD (120 atoms): 123 s on 16 vCPUs (AMD EPYC).", "r²SCAN+rVV10 relaxation of a slab, 5 runs (48 to 120 atoms): 57 to 2,239 s each on 16 vCPUs (AMD EPYC, Intel Xeon)."]}